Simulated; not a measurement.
{"material": "CuPd(110) on WO₃(010) (monoclinic tungsten trioxide structure)", "family": "metal films on oxides and halides", "design": {"metal": "CuPd(110)", "substrate": "WO3(010)"}, "interface": "CuPd(110) on WO₃(010) (monoclinic tungsten trioxide structure)", "metal_structure": "caesium chloride", "model": "A clean film on a clean face, at 0 K. It is strained to a common cell with at least six of its atoms to a layer, and never to a smaller one or a multiple of that, even where the two lattices match, so it usually meets the face at many different sites. The work of adhesion is the work to part them, or twice the metal's surface energy if that is less. The contact angle follows from it by the Young–Dupré equation.", "method": "r²SCAN+rVV10 with PAW at 450 eV, in the DFT code. The learned potential PET-MAD searched for the face's reconstruction and the film's placing, and DFT relaxed the lowest that it found, with the ceramic's lower half held and the film's outer layers rigid. There is no dipole correction. Each material's crystal and surface energy, and an insulator's band edges, were calculated once beforehand, and aren't among this design's timed runs.", "check_against_measurements": {"summary": "The work of adhesion was compared with published wetting, mostly read at second hand (Harding 1970, Ogino 1973, Li 1992, Gladkikh 2015, and others). Nearly all is of liquid drops, whose works were divided by 0.78, the median ratio of the liquids' measured tensions to the calculated surface energies. On 46 pairs, changes were 0.73 J/m² off, against 0.84 for predicting none, but changes of substrate alone were no better than predicting none, and Fe, Co and Ni on silica came out about 1 J/m² too low. So the least change is supported only for a change of metal. A single contact angle, fitted to all pairs, does better, at 0.60. Pairs that reacted in the laboratory were left out, though some are allowed here, such as Ti on MgO. The angle was not scored, and the height and the barrier are unchecked. Three pairs that were found later, on Y₂O₃ and BaTiO₃, were missed by 0.4 to 0.6 J/m², and leave those figures nearly as they are. Only 16 of the listed crystals were compared, so the rest are unchecked, as are films of Sb, Bi and compounds.", "properties": {"work of adhesion": {"bar": "missed, with an error in a change of 0.73 J/m² where at most 0.45 was allowed, and 73% of signs right where 80% were needed", "least_change_taken_as_resolved": "0.8 J/m²"}}, "failed": {"a work of adhesion's change between two substrates": "an error in a change of 0.68 J/m², against a bar of 0.45 and 0.60 for predicting no change"}}, "warnings": ["A barrier below about 1 eV may be no barrier at all, since r²SCAN's Fermi level stops near its own conduction edge, which lies up to 0.8 eV below HSE06's.", "There is no Hubbard U, and no spin unless the metal is a magnet, so electrons that pass to the oxide's cations are poorly described.", "The film is perfectly ordered, and none of its elements is let gather at a face. Its contact angle is only formal."], "work_of_adhesion_J_per_m2": 0.71, "work_to_part_J_per_m2": 0.71, "work_to_part_before_sides_relax_J_per_m2": 1.0, "work_to_part_by_PET_MAD_J_per_m2": 0.44, "given_back_as_sides_relax_J_per_m2": {"film": 0.03, "ceramic": 0.26}, "contact_angle_degrees": 130, "metal_surface_energy_J_per_m2": 1.95, "ceramic_surface_energy_mean_of_both_faces_J_per_m2": 0.78, "first_layer_above_highest_ceramic_atom_angstrom": 1.55, "first_layer_to_nearest_ceramic_atom": {"Cu–O": {"least_angstrom": 1.96, "mean_angstrom": 2.65, "film_atoms": 9, "film_atoms_near_the_least": 4, "near_means_within_angstrom": 0.35}, "Cu–W": {"least_angstrom": 3.44, "mean_angstrom": 3.8, "film_atoms": 9, "film_atoms_near_the_least": 5, "near_means_within_angstrom": 0.35}, "Pd–O": {"least_angstrom": 2.19, "mean_angstrom": 2.76, "film_atoms": 9, "film_atoms_near_the_least": 5, "near_means_within_angstrom": 0.35}, "Pd–W": {"least_angstrom": 3.59, "mean_angstrom": 3.87, "film_atoms": 9, "film_atoms_near_the_least": 6, "near_means_within_angstrom": 0.35}}, "in_the_top_angstrom_of_a_cell_of_the_bare_face": "2 O", "area_angstrom2": 110.9, "film_principal_strains": [0.0093, -0.019], "angle_as_laid_between_film_shortest_in_plane_bond_and_face_shortest_repeat_degrees": 19.1, "k_mesh": [4, 2, 1], "electron_barrier_with_HSE06_edges_eV": 0.1, "ceramic_HSE06_gap_on_its_mesh_eV": 3.1, "barrier_range_over_the_middle_atoms_eV": 0.43, "barrier_definition": "The bulk's HSE06 conduction edge, lined up on the electrostatic potential at the slab's middle atoms, less the slab's r²SCAN+rVV10 Fermi level. The range is the span of those atoms' line-ups. That span is between single sites of a thin, relaxed slab, and isn't the mean's error. In 173 test designs the innermost atoms alone moved the mean by at most about 0.25 eV.", "bulk_HSE06_and_r2SCAN_edges_seconds_on_16_CPUs": 1172, "crystals": ["WO₃ is indexed in P21/c, with a = 7.277 Å, b = 7.432 Å, c = 10.402 Å, β = 132.9°, as DFT relaxed it. It started from the Crystallography Open Database's entry 2106382, which PET-MAD relaxed first.", "CuPd is indexed in Pm-3m, with a = 2.966 Å, as DFT relaxed it. It started from the Crystallography Open Database's entry 9008813, which PET-MAD relaxed first."], "structure_relaxed_by_PET_MAD": {"cell_angstrom": [[-4.955, 5.329, 0.0], [-10.892, -10.657, 0.0], [0.0, 0.0, 34.762]], "elements": ["O", "O", "O", "O", "O", "O", "O", "O", "O", "O", "W", "W", "O", "O", "W", "W", "W", "W", "O", "O", "W", "W", "O", "O", "O", "O", "O", "O", "O", "O", "O", "O", "O", "O", "O", "O", "O", "O", "O", "O", "O", "O", "W", "W", "O", "O", "W", "W", "W", "W", "O", "O", "W", "W", "O", "O", "O", "O", "O", "O", "O", "O", "O", "O", "O", "O", "O", "O", "O", "O", "O", "O", "O", "O", "W", "W", "O", "O", "W", "W", "W", "W", "O", "O", "W", "W", "O", "O", "O", "O", "O", "O", "O", "O", "O", "O", "O", "O", "O", "O", "O", "O", "O", "O", "O", "O", "W", "W", "O", "O", "W", "W", "W", "W", "O", "O", "W", "W", "O", "O", "O", "O", "O", "O", "O", "O", "O", "O", "Pd", "Pd", "Pd", "Pd", "Pd", "Pd", "Pd", "Pd", "Pd", "Cu", "Cu", "Cu", "Cu", "Cu", "Cu", "Cu", "Cu", "Cu", "Pd", "Pd", "Pd", "Pd", "Pd", "Pd", "Pd", "Pd", "Pd", "Cu", "Cu", "Cu", "Cu", "Cu", "Cu", "Cu", "Cu", "Cu", "Pd", "Pd", "Pd", "Pd", "Pd", "Pd", "Pd", "Pd", "Pd", "Cu", "Cu", "Cu", "Cu", "Cu", "Cu", "Cu", "Cu", "Cu", "Pd", "Pd", "Pd", "Pd", "Pd", "Pd", "Pd", "Pd", "Pd", "Cu", "Cu", "Cu", "Cu", "Cu", "Cu", "Cu", "Cu", "Cu"], "positions_angstrom": [[-7.886, 0.267, 5.506], [-13.332, -5.062, 5.506], [-4.631, 2.788, 5.5], [-10.078, -2.541, 5.5], [-6.612, -3.973, 7.449], [-12.058, -9.302, 7.449], [-1.372, -1.205, 7.168], [-6.818, -6.534, 7.168], [-6.393, -1.299, 7.172], [-11.839, -6.628, 7.172], [-2.588, -0.074, 7.977], [-8.034, -5.403, 7.977], [-6.269, 1.454, 7.33], [-11.715, -3.875, 7.33], [-5.461, -2.696, 7.947], [-10.907, -8.024, 7.947], [-4.825, 2.874, 7.171], [-10.271, -2.454, 7.171], [-3.939, -1.248, 7.955], [-9.386, -6.576, 7.955], [-7.607, 0.231, 7.167], [-13.053, -5.098, 7.167], [-3.675, 1.396, 7.634], [-9.122, -3.933, 7.634], [-3.988, -3.794, 7.674], [-9.434, -9.123, 7.674], [-14.489, -6.492, 7.599], [-9.043, -1.163, 7.599], [-5.77, -2.612, 9.642], [-11.216, -7.94, 9.642], [-2.152, -0.018, 9.65], [-7.598, -5.347, 9.65], [-7.35, 0.025, 9.49], [-12.796, -5.304, 9.49], [-5.255, 2.887, 9.48], [-10.701, -2.441, 9.48], [-4.104, -1.154, 11.272], [-9.55, -6.483, 11.272], [-3.635, 1.543, 11.218], [-9.081, -3.785, 11.218], [-3.922, -3.795, 11.185], [-9.368, -9.124, 11.185], [-2.76, -0.066, 11.748], [-8.206, -5.394, 11.748], [-9.214, -1.071, 11.279], [-14.661, -6.399, 11.279], [-5.391, -2.744, 11.793], [-10.837, -8.072, 11.793], [-4.925, 2.899, 11.188], [-10.371, -2.43, 11.188], [-11.989, -9.434, 11.836], [-6.543, -4.106, 11.836], [-7.568, 0.192, 11.204], [-13.015, -5.136, 11.204], [-6.404, 3.903, 11.801], [-11.85, -1.425, 11.801], [-6.691, -1.37, 11.801], [-12.137, -6.699, 11.801], [-6.222, 1.307, 11.624], [-11.668, -4.022, 11.624], [-4.888, -2.607, 13.429], [-10.335, -7.936, 13.429], [-2.996, 0.11, 13.436], [-8.442, -5.219, 13.436], [-8.197, 0.11, 13.567], [-13.643, -5.219, 13.567], [-4.643, 2.722, 13.574], [-10.089, -2.607, 13.574], [-6.475, -4.053, 15.348], [-11.925, -9.379, 15.356], [-1.523, -1.384, 15.181], [-6.977, -6.718, 15.158], [-6.655, -1.473, 15.155], [-12.114, -6.8, 15.189], [-2.409, 0.194, 15.708], [-7.855, -5.136, 15.682], [-6.298, 1.204, 15.187], [-11.748, -4.126, 15.183], [-5.144, -2.457, 15.686], [-10.604, -7.787, 15.718], [-5.171, 2.59, 15.196], [-10.621, -2.741, 15.194], [-4.033, -1.076, 15.64], [-9.497, -6.408, 15.654], [-7.949, -0.101, 15.24], [-13.402, -5.423, 15.242], [-3.692, 1.53, 15.819], [-9.139, -3.802, 15.808], [-3.868, -3.805, 15.779], [-9.326, -9.126, 15.775], [-14.761, -6.492, 15.734], [-9.31, -1.167, 15.73], [-5.46, -2.426, 17.451], [-10.919, -7.773, 17.491], [-2.21, -0.018, 17.471], [-7.668, -5.373, 17.44], [-7.287, -0.124, 17.343], [-12.781, -5.375, 17.351], [-5.585, 2.734, 17.37], [-11.029, -2.583, 17.354], [-3.775, -1.274, 19.3], [-9.234, -6.575, 19.345], [-3.828, 1.423, 19.166], [-9.272, -3.913, 19.129], [-8.924, 1.313, 19.09], [-14.398, -3.991, 19.233], [-2.415, 0.205, 19.554], [-7.839, -5.1, 19.516], [-9.064, -1.362, 19.113], [-14.537, -6.669, 19.076], [-5.066, -2.523, 19.489], [-10.54, -7.807, 19.54], [-5.245, 2.616, 19.049], [-10.682, -2.706, 19.032], [-12.053, -9.169, 19.497], [-6.581, -3.835, 19.357], [-7.756, -0.133, 19.0], [-13.24, -5.43, 19.011], [-6.101, 4.082, 19.797], [-11.542, -1.231, 19.763], [-6.459, -1.196, 19.792], [-11.945, -6.49, 19.783], [-6.449, 1.393, 19.61], [-11.892, -3.916, 19.599], [-4.917, -2.865, 21.247], [-10.445, -8.009, 21.319], [-2.775, 0.236, 21.316], [-8.057, -4.927, 21.284], [-18.011, -3.582, 22.984], [-15.882, -8.299, 22.939], [-21.661, -7.136, 22.988], [-18.661, -7.714, 22.99], [-19.503, -11.875, 22.955], [-25.27, -10.73, 22.985], [-22.293, -11.296, 22.956], [-23.125, -15.431, 22.93], [-15.032, -4.189, 22.939], [-14.061, -6.538, 22.898], [-16.838, -5.94, 22.904], [-17.686, -10.093, 22.882], [-19.871, -5.365, 22.832], [-20.458, -9.501, 22.756], [-21.318, -13.654, 22.924], [-23.468, -8.93, 22.839], [-24.077, -13.066, 22.972], [-27.117, -12.472, 22.881], [-12.613, -6.891, 25.011], [-15.478, -6.258, 25.035], [-16.246, -10.434, 25.003], [-18.352, -5.679, 25.025], [-19.135, -9.819, 25.004], [-19.865, -13.99, 25.042], [-21.969, -9.24, 24.988], [-22.726, -13.397, 25.074], [-25.61, -12.788, 25.041], [-14.46, -8.638, 25.064], [-17.285, -8.058, 25.065], [-18.079, -12.191, 25.06], [-20.16, -7.459, 25.049], [-20.923, -11.615, 25.05], [-21.704, -15.766, 25.042], [-23.772, -11.031, 25.043], [-24.546, -15.166, 25.043], [-16.522, -3.915, 25.036], [-17.957, -3.614, 27.164], [-15.864, -8.351, 27.164], [-21.588, -7.166, 27.164], [-18.726, -7.758, 27.164], [-19.494, -11.903, 27.164], [-25.218, -10.719, 27.164], [-22.356, -11.311, 27.164], [-23.125, -15.455, 27.164], [-15.095, -4.206, 27.164], [-14.048, -6.574, 27.164], [-16.91, -5.982, 27.164], [-17.679, -10.127, 27.164], [-19.772, -5.39, 27.164], [-20.541, -9.535, 27.164], [-21.31, -13.679, 27.164], [-23.403, -8.943, 27.164], [-24.172, -13.087, 27.164], [-27.034, -12.495, 27.164], [-12.617, -6.87, 29.262], [-15.479, -6.278, 29.262], [-16.248, -10.423, 29.262], [-18.341, -5.686, 29.262], [-19.11, -9.831, 29.262], [-19.879, -13.975, 29.262], [-21.972, -9.239, 29.262], [-22.741, -13.383, 29.262], [-25.603, -12.791, 29.262], [-14.432, -8.647, 29.262], [-17.294, -8.055, 29.262], [-18.063, -12.199, 29.262], [-20.156, -7.462, 29.262], [-20.925, -11.607, 29.262], [-21.694, -15.752, 29.262], [-23.787, -11.015, 29.262], [-24.556, -15.159, 29.262], [-16.526, -3.91, 29.262]]}, "structure_relaxed_by_DFT": {"cell_angstrom": [[-4.955, 5.329, 0.0], [-10.892, -10.657, 0.0], [0.0, 0.0, 34.762]], "elements": ["O", "O", "O", "O", "O", "O", "O", "O", "O", "O", "W", "W", "O", "O", "W", "W", "W", "W", "O", "O", "W", "W", "O", "O", "O", "O", "O", "O", "O", "O", "O", "O", "O", "O", "O", "O", "O", "O", "O", "O", "O", "O", "W", "W", "O", "O", "W", "W", "W", "W", "O", "O", "W", "W", "O", "O", "O", "O", "O", "O", "O", "O", "O", "O", "O", "O", "O", "O", "O", "O", "O", "O", "O", "O", "W", "W", "O", "O", "W", "W", "W", "W", "O", "O", "W", "W", "O", "O", "O", "O", "O", "O", "O", "O", "O", "O", "O", "O", "O", "O", "O", "O", "O", "O", "O", "O", "W", "W", "O", "O", "W", "W", "W", "W", "O", "O", "W", "W", "O", "O", "O", "O", "O", "O", "O", "O", "O", "O", "Pd", "Pd", "Pd", "Pd", "Pd", "Pd", "Pd", "Pd", "Pd", "Cu", "Cu", "Cu", "Cu", "Cu", "Cu", "Cu", "Cu", "Cu", "Pd", "Pd", "Pd", "Pd", "Pd", "Pd", "Pd", "Pd", "Pd", "Cu", "Cu", "Cu", "Cu", "Cu", "Cu", "Cu", "Cu", "Cu", "Pd", "Pd", "Pd", "Pd", "Pd", "Pd", "Pd", "Pd", "Pd", "Cu", "Cu", "Cu", "Cu", "Cu", "Cu", "Cu", "Cu", "Cu", "Pd", "Pd", "Pd", "Pd", "Pd", "Pd", "Pd", "Pd", "Pd", "Cu", "Cu", "Cu", "Cu", "Cu", "Cu", "Cu", "Cu", "Cu"], "positions_angstrom": [[-7.886, 0.267, 5.506], [-13.332, -5.062, 5.506], [-4.631, 2.788, 5.5], [-10.078, -2.541, 5.5], [-6.612, -3.973, 7.449], [-12.058, -9.302, 7.449], [-1.372, -1.205, 7.168], [-6.818, -6.534, 7.168], [-6.393, -1.299, 7.172], [-11.839, -6.628, 7.172], [-2.588, -0.074, 7.977], [-8.034, -5.403, 7.977], [-6.269, 1.454, 7.33], [-11.715, -3.875, 7.33], [-5.461, -2.696, 7.947], [-10.907, -8.024, 7.947], [-4.825, 2.874, 7.171], [-10.271, -2.454, 7.171], [-3.939, -1.248, 7.955], [-9.386, -6.576, 7.955], [-7.607, 0.231, 7.167], [-13.053, -5.098, 7.167], [-3.675, 1.396, 7.634], [-9.122, -3.933, 7.634], [-3.988, -3.794, 7.674], [-9.434, -9.123, 7.674], [-14.489, -6.492, 7.599], [-9.043, -1.163, 7.599], [-5.77, -2.612, 9.642], [-11.216, -7.94, 9.642], [-2.152, -0.018, 9.65], [-7.598, -5.347, 9.65], [-7.35, 0.025, 9.49], [-12.796, -5.304, 9.49], [-5.255, 2.887, 9.48], [-10.701, -2.441, 9.48], [-4.104, -1.154, 11.272], [-9.55, -6.483, 11.272], [-3.635, 1.543, 11.218], [-9.081, -3.785, 11.218], [-3.922, -3.795, 11.185], [-9.368, -9.124, 11.185], [-2.76, -0.066, 11.748], [-8.206, -5.394, 11.748], [-9.214, -1.071, 11.279], [-14.661, -6.399, 11.279], [-5.391, -2.744, 11.793], [-10.837, -8.072, 11.793], [-4.925, 2.899, 11.188], [-10.371, -2.43, 11.188], [-11.989, -9.434, 11.836], [-6.543, -4.106, 11.836], [-7.568, 0.192, 11.204], [-13.015, -5.136, 11.204], [-6.404, 3.903, 11.801], [-11.85, -1.425, 11.801], [-6.691, -1.37, 11.801], [-12.137, -6.699, 11.801], [-6.222, 1.307, 11.624], [-11.668, -4.022, 11.624], [-4.888, -2.607, 13.429], [-10.335, -7.936, 13.429], [-2.996, 0.11, 13.436], [-8.442, -5.219, 13.436], [-8.197, 0.11, 13.567], [-13.643, -5.219, 13.567], [-4.643, 2.722, 13.574], [-10.089, -2.607, 13.574], [-6.474, -4.039, 15.354], [-11.924, -9.364, 15.365], [-1.498, -1.367, 15.169], [-6.951, -6.701, 15.142], [-6.646, -1.449, 15.132], [-12.106, -6.776, 15.168], [-2.392, 0.181, 15.748], [-7.839, -5.15, 15.72], [-6.299, 1.224, 15.19], [-11.749, -4.108, 15.189], [-5.168, -2.444, 15.726], [-10.628, -7.772, 15.758], [-5.143, 2.599, 15.21], [-10.593, -2.732, 15.208], [-4.019, -1.075, 15.66], [-9.481, -6.408, 15.67], [-7.942, -0.073, 15.248], [-13.397, -5.394, 15.251], [-3.677, 1.53, 15.818], [-9.124, -3.802, 15.806], [-3.884, -3.796, 15.783], [-9.342, -9.118, 15.778], [-14.753, -6.487, 15.718], [-9.3, -1.162, 15.714], [-5.506, -2.408, 17.459], [-10.957, -7.754, 17.499], [-2.178, -0.018, 17.489], [-7.635, -5.376, 17.456], [-7.303, -0.126, 17.324], [-12.809, -5.393, 17.338], [-5.522, 2.78, 17.358], [-10.964, -2.528, 17.335], [-3.824, -1.227, 19.32], [-9.279, -6.524, 19.362], [-3.788, 1.453, 19.16], [-9.233, -3.865, 19.143], [-8.891, 1.366, 19.067], [-14.374, -3.945, 19.226], [-2.444, 0.183, 19.611], [-7.876, -5.122, 19.573], [-9.094, -1.29, 19.128], [-14.566, -6.615, 19.117], [-5.098, -2.541, 19.548], [-10.576, -7.819, 19.604], [-5.187, 2.665, 19.046], [-10.634, -2.65, 19.024], [-12.021, -9.197, 19.549], [-6.543, -3.877, 19.405], [-7.723, -0.08, 18.999], [-13.214, -5.38, 19.017], [-6.164, 4.049, 19.825], [-11.601, -1.27, 19.801], [-6.497, -1.224, 19.802], [-11.983, -6.514, 19.803], [-6.396, 1.373, 19.54], [-11.844, -3.934, 19.508], [-4.879, -2.862, 21.282], [-10.405, -7.977, 21.365], [-2.79, 0.277, 21.356], [-8.064, -4.916, 21.326], [-18.014, -3.601, 22.964], [-15.885, -8.3, 22.92], [-21.687, -7.128, 22.984], [-18.658, -7.695, 22.953], [-19.509, -11.88, 22.92], [-25.291, -10.752, 22.955], [-22.277, -11.293, 22.933], [-23.132, -15.432, 22.915], [-15.023, -4.197, 22.929], [-14.055, -6.555, 22.878], [-16.828, -5.937, 22.899], [-17.697, -10.082, 22.874], [-19.895, -5.365, 22.848], [-20.445, -9.489, 22.796], [-21.324, -13.666, 22.919], [-23.485, -8.94, 22.858], [-24.067, -13.06, 22.938], [-27.146, -12.48, 22.901], [-12.633, -6.898, 24.999], [-15.479, -6.269, 25.006], [-16.264, -10.436, 24.99], [-18.357, -5.688, 24.994], [-19.134, -9.829, 24.989], [-19.879, -13.994, 25.016], [-21.975, -9.243, 24.966], [-22.734, -13.402, 25.038], [-25.608, -12.799, 25.002], [-14.465, -8.648, 25.031], [-17.298, -8.063, 25.025], [-18.094, -12.197, 25.032], [-20.163, -7.464, 25.013], [-20.93, -11.623, 25.016], [-21.71, -15.774, 25.016], [-23.78, -11.039, 25.005], [-24.55, -15.179, 25.016], [-16.529, -3.925, 25.008], [-17.962, -3.61, 27.117], [-15.868, -8.346, 27.117], [-21.592, -7.162, 27.117], [-18.73, -7.754, 27.117], [-19.499, -11.899, 27.117], [-25.223, -10.715, 27.117], [-22.361, -11.307, 27.117], [-23.13, -15.451, 27.117], [-15.1, -4.202, 27.117], [-14.053, -6.57, 27.117], [-16.915, -5.978, 27.117], [-17.684, -10.123, 27.117], [-19.777, -5.386, 27.117], [-20.546, -9.531, 27.117], [-21.314, -13.675, 27.117], [-23.408, -8.939, 27.117], [-24.177, -13.083, 27.117], [-27.039, -12.491, 27.117], [-12.622, -6.866, 29.214], [-15.484, -6.274, 29.214], [-16.253, -10.419, 29.214], [-18.346, -5.682, 29.214], [-19.115, -9.827, 29.214], [-19.884, -13.971, 29.214], [-21.977, -9.235, 29.214], [-22.746, -13.379, 29.214], [-25.608, -12.787, 29.214], [-14.437, -8.642, 29.214], [-17.299, -8.05, 29.214], [-18.068, -12.195, 29.214], [-20.161, -7.458, 29.214], [-20.93, -11.603, 29.214], [-21.699, -15.747, 29.214], [-23.792, -11.011, 29.214], [-24.561, -15.155, 29.214], [-16.531, -3.906, 29.214]]}, "run_times": ["search of a film's placings with PET-MAD (200 atoms): 188 s on 16 vCPUs (Intel Xeon).", "r²SCAN+rVV10 relaxation of a slab, 5 runs (72 to 200 atoms): 81 to 870 s each on 16 vCPUs (AMD EPYC).", "r²SCAN+rVV10 levels of a slab (200 atoms): 205 s on 16 vCPUs (AMD EPYC)."]}